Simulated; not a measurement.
{"series": "Ru adatoms on Cu(100), with a quarter monolayer of an adsorbate", "what_changes": "the adsorbate", "about": "These values are gathered from the members' own records, and the series may have further members that aren't given here. A pair of members is compared in the methods that have both. The methods disagree on it if two put it in opposite orders, each by more than any stated margin, and it's otherwise too close to tell if one is within that margin. Signs are counted likewise. A percentage is null where the mean size is within the margin. Agreement between methods doesn't show that they're right.", "quantities": [{"quantity": "barrier for hopping, in the easiest direction, in eV", "methods_and_checks": [{"for": ["none"], "about": "Plane-wave PAW in the DFT code. Sites and paths were searched on a learned potential that was corrected to each member's first method, and were converged in every semilocal one, while any hybrid's values are single points. A barrier for hopping is the highest saddle on the lowest route that was found from the adatom's lowest site to a copy of it, less that site's energy. On flat faces, mostly of metals, r²SCAN+rVV10's barriers have a median error of 26% against 87 measurements, which misses our mark of 20%."}, {"for": ["C", "N", "S", "I"], "about": "Plane-wave PAW in the DFT code. Sites and paths were searched on a learned potential that was corrected to each member's first method, and were converged in every semilocal one, while any hybrid's values are single points. A barrier for hopping is the highest saddle on the lowest route that was found from the adatom's lowest site to a copy of it, less that site's energy. On flat faces, mostly of metals, r²SCAN+rVV10's barriers have a median error of 26% against 87 measurements, which misses our mark of 20%. No strained, capped, alloyed or partly covered metal was among them."}], "members": [{"member": "none", "r²SCAN+rVV10": 0.73, "PBEsol": 0.93, "RPBE": 0.771}, {"member": "C", "note": "Its own record lists a doubt, and the adatom is only metastable on the surface. A rearranged structure has an adsorption energy of -5.09 eV in r²SCAN+rVV10.", "r²SCAN+rVV10": 0.424, "PBEsol": 0.432, "RPBE": 0.366}, {"member": "N", "r²SCAN+rVV10": 0.895, "PBEsol": 0.91, "RPBE": 0.841}, {"member": "S", "note": "Its own record lists a doubt.", "r²SCAN+rVV10": 1.149, "PBEsol": 1.565, "RPBE": 1.287}, {"member": "I", "r²SCAN+rVV10": 0.663, "PBEsol": 0.925, "RPBE": 0.726}], "agreement": {"margin": 0.02, "all methods": {"on_each_member's_sign": {"agree": 5, "disagree": 0}, "on_each_pair's_order": {"agree": 7, "disagree": 0, "too_close_to_tell": 3}}, "PBEsol against r²SCAN+rVV10": {"on_each_member's_sign": {"agree": 5, "disagree": 0}, "on_each_pair's_order": {"agree": 7, "disagree": 0, "too_close_to_tell": 3}, "mean_difference": 0.18, "mean_absolute_difference_as_percent_of_the_mean_size": 23.3, "mean_absolute_difference_in_changes_between_members_as_percent_of_their_mean_size": 63.2}, "RPBE against r²SCAN+rVV10": {"on_each_member's_sign": {"agree": 5, "disagree": 0}, "on_each_pair's_order": {"agree": 10, "disagree": 0}, "mean_difference": 0.026, "mean_absolute_difference_as_percent_of_the_mean_size": 9.2, "mean_absolute_difference_in_changes_between_members_as_percent_of_their_mean_size": 30.3}}}, {"quantity": "adsorption energy, in eV", "methods_and_checks": ["Plane-wave PAW in the DFT code. Sites and paths were searched on a learned potential that was corrected to each member's first method, and were converged in every semilocal one, while any hybrid's values are single points. An adsorption energy is from the clean slab and the free atom, and is negative where the atom binds. Against 26 measured adsorption energies of metal atoms, nearly all on metals, r²SCAN+rVV10's median error is 26% (0.53 eV; always guessing the measured median gives 15%), and it binds too strongly in 21. That misses our mark of 10%."], "members": [{"member": "none", "r²SCAN+rVV10": -3.853, "PBEsol": -4.521, "RPBE": -3.184}, {"member": "C", "note": "Its own record lists a doubt, and the adatom is only metastable on the surface. A rearranged structure has an adsorption energy of -5.09 eV in r²SCAN+rVV10.", "r²SCAN+rVV10": -4.532, "PBEsol": -5.504, "RPBE": -4.083}, {"member": "N", "r²SCAN+rVV10": -4.576, "PBEsol": -5.58, "RPBE": -4.396}, {"member": "O", "note": "Its own record lists a doubt, and the adatom is only metastable on the surface. A rearranged structure has an adsorption energy of -4.64 eV in r²SCAN+rVV10.", "r²SCAN+rVV10": -4.152}, {"member": "S", "note": "Its own record lists a doubt.", "r²SCAN+rVV10": -4.409, "PBEsol": -5.34, "RPBE": -3.761}, {"member": "Cl", "note": "Its own record lists a doubt.", "r²SCAN+rVV10": -4.118, "PBEsol": -4.92, "RPBE": -3.72}, {"member": "I", "r²SCAN+rVV10": -4.095, "PBEsol": -4.913, "RPBE": -3.429}], "agreement": {"margin": 0.02, "all methods": {"on_each_member's_sign": {"agree": 6, "disagree": 0}, "on_each_pair's_order": {"agree": 14, "disagree": 0, "too_close_to_tell": 1}}, "PBEsol against r²SCAN+rVV10": {"on_each_member's_sign": {"agree": 6, "disagree": 0}, "on_each_pair's_order": {"agree": 14, "disagree": 0, "too_close_to_tell": 1}, "mean_difference": -0.866, "mean_absolute_difference_as_percent_of_the_mean_size": 20.3, "mean_absolute_difference_in_changes_between_members_as_percent_of_their_mean_size": 44.1}, "RPBE against r²SCAN+rVV10": {"on_each_member's_sign": {"agree": 6, "disagree": 0}, "on_each_pair's_order": {"agree": 15, "disagree": 0}, "mean_difference": 0.502, "mean_absolute_difference_as_percent_of_the_mean_size": 11.8, "mean_absolute_difference_in_changes_between_members_as_percent_of_their_mean_size": 66.1}}}]}